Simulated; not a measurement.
{"material": "amorphous Y₃₆Zr₃₅La₂₉ oxynitride with 31% N", "family": "amorphous high-κ oxides", "design": {"base": "Y", "second": "La", "second_percent": 29, "third": "Zr", "third_percent": 35, "fourth": null, "fourth_percent": 0, "nitrogen": 31}, "nominal_atomic_percent": {"La": 11.84, "N": 18.35, "O": 40.84, "Y": 14.69, "Zr": 14.28}, "method": "One cell of this glass, which learned potentials quenched from the melt and DFT then relaxed. One cell's values scatter about the glass's. Springs kept the hot anions from pairing. So fast a quench leaves more disorder than a real glass has, and the composition may really crystallise or unmix. VASP then calculated the cells in r²SCAN+rVV10 at one k-point, without spin. A cell counts as relaxed if no force is over 0.15 eV/Å. A learned potential proposes how the ions follow a strain or a field, and directions in which it slides are pinned. That can leave one cell's modulus a fifth too high. The moduli are Voigt's averages, an upper bound. Neighbours are counted within 1.32 times the cation's usual distance to its three nearest anions, and their means are over the cations. The mean bond length averages each kind of bond's median. The formation energy is from the elements' crystals and molecules, whose runs had their own cutoff and k-meshes, with no correction. The electrons' responses are plain r²SCAN's. The spectrum is of independent electrons on a finer mesh, with the empty bands raised by HSE06's shift. Tauc's line is fitted where α is 30,000 to 200,000 per cm, and no gap is given where it ends well below the cells' lowest transitions. The index is at 633 nm, from ε∞ in a finite field, with that spectrum's dispersion.", "check_against_measurements": {"summary": "Against measurements on dense films and bulk glasses of oxides and oxynitrides, this method's mean error, and its root-mean-square error in a change, were: density 1% low and 5% (45 cases); Young's modulus 18% low and 21% (29 cases); index 1% high and 3% (34 cases); dielectric constant κ 3% low and 37% (76 cases); Tauc gap 13% low and 23% (31 cases, and 1 with no value). Over amorphous materials of all sorts, they were 1% high and 2% for 50 bond lengths, and 1% high and 13% for 53 coordination numbers. No formation energy or thermal conductivity was compared.", "properties": {"density": {"bar": "met", "least_change_taken_as_resolved": "12%"}, "Young's modulus": {"bar": "missed, with an error in a change of 21% (23% among films), against a bar of 11% and 64% for predicting no change", "least_change_taken_as_resolved": "26%"}, "refractive index": {"bar": "missed, with an error in a change of 4.1% among films, against a bar of 3.5% and 19% for predicting no change", "least_change_taken_as_resolved": "7%"}, "dielectric constant κ": {"bar": "missed, with an error in a change of 37% (45% among films), against a bar of 15% and 90% for predicting no change", "least_change_taken_as_resolved": "57%"}, "Tauc gap": {"bar": "missed, with an error in a change of 23%, against a bar of 9% and 39% for predicting no change", "least_change_taken_as_resolved": "26%"}, "mean bond length": {"bar": "missed, with an error in a change of 2.7% among films, against a bar of 2% and 22% for predicting no change", "least_change_taken_as_resolved": "4%"}, "mean coordination number": {"bar": "missed, with an error in a change of 13% (15% among films), against a bar of 10% and 69% for predicting no change", "least_change_taken_as_resolved": "17%"}}}, "known_limit": "In the comparison with measurements, five of nine films with much La or Zr had a calculated κ of 1.6 to 1.8 times the measured one, though two of LaLuO₃ had a third too little. So a rise in κ that comes from adding either may not be real.", "atoms_in_the_cell": {"La": 12, "N": 19, "O": 42, "Y": 15, "Zr": 15}, "density_g_per_cm3": 5.536, "youngs_modulus_gpa": 95.095, "mean_coordination": 5.857, "mean_bond_length_angstrom": 2.305, "formation_energy_ev_per_atom": -3.03, "static_dielectric_constant": 22.68, "refractive_index": 2.297, "tauc_gap_ev": 3.338, "bulk_modulus_gpa": 82.994, "shear_modulus_gpa": 36.323, "electronic_dielectric_constant": 4.975, "hse06_gap_between_levels_at_gamma_ev": 3.538, "failures": [], "structure_from_the_learned_potential": {"cubic_cell_side_angstrom": 11.664, "positions_angstrom": {"La": [[7.596, 10.775, 0.488], [11.468, 4.87, 1.811], [6.205, 1.221, 6.146], [2.846, 3.005, 0.554], [0.139, 3.352, 5.068], [8.794, 4.578, 10.206], [6.722, 6.359, 6.101], [11.627, 10.22, 5.106], [2.095, 6.403, 11.12], [4.283, 11.634, 2.725], [7.787, 4.028, 3.505], [8.568, 10.155, 7.031]], "N": [[2.412, 10.902, 9.391], [1.428, 2.118, 7.778], [0.446, 8.963, 10.073], [9.419, 2.607, 4.584], [0.563, 3.167, 10.454], [10.773, 3.631, 7.295], [6.719, 3.436, 10.013], [2.666, 7.585, 4.256], [5.673, 6.828, 1.36], [2.548, 8.321, 0.715], [11.452, 8.443, 3.367], [1.742, 5.092, 6.636], [6.426, 0.791, 11.281], [10.934, 10.474, 7.512], [5.997, 7.935, 7.84], [2.349, 10.45, 3.55], [7.816, 11.29, 4.893], [11.186, 5.972, 9.027], [8.538, 1.405, 7.573]], "O": [[11.179, 0.795, 9.564], [6.041, 9.666, 10.731], [8.516, 8.443, 2.423], [10.472, 11.282, 3.163], [5.398, 8.307, 4.796], [9.979, 11.494, 0.284], [9.103, 5.558, 5.629], [11.352, 6.564, 0.252], [4.211, 2.484, 6.866], [7.674, 6.557, 10.978], [4.689, 5.236, 7.62], [4.743, 5.169, 4.769], [0.682, 10.159, 1.37], [4.516, 7.219, 10.349], [2.767, 1.499, 2.29], [6.767, 3.44, 5.572], [2.727, 8.191, 7.507], [0.137, 5.532, 4.086], [8.403, 8.339, 5.536], [7.681, 1.709, 2.28], [5.955, 9.979, 2.1], [0.349, 0.928, 5.272], [1.154, 0.631, 0.037], [2.032, 5.091, 1.261], [7.077, 6.364, 3.626], [8.27, 5.396, 8.065], [2.454, 2.921, 4.846], [3.673, 4.619, 10.421], [5.142, 3.423, 0.978], [8.15, 10.82, 9.409], [9.334, 8.869, 11.301], [9.329, 8.074, 8.606], [3.552, 1.781, 10.2], [1.939, 10.542, 6.431], [7.616, 4.555, 0.945], [11.379, 2.405, 1.735], [11.246, 7.553, 6.168], [3.728, 10.809, 0.346], [5.787, 0.98, 8.504], [4.46, 11.551, 5.205], [9.393, 5.688, 2.498], [8.973, 2.307, 10.964]], "Y": [[7.298, 8.259, 9.654], [4.688, 6.733, 3.405], [4.707, 11.489, 10.125], [4.757, 8.697, 0.519], [10.904, 1.184, 7.392], [7.11, 9.305, 3.94], [8.641, 3.518, 6.684], [3.554, 9.399, 5.419], [5.568, 5.333, 11.353], [10.337, 9.531, 1.704], [2.547, 1.045, 6.019], [0.867, 0.496, 2.361], [4.728, 3.212, 8.955], [9.772, 7.096, 4.164], [10.262, 10.54, 9.909]], "Zr": [[8.952, 0.871, 3.705], [1.352, 9.66, 8.2], [1.867, 10.134, 11.411], [3.541, 4.193, 5.981], [6.865, 2.575, 0.478], [10.931, 1.781, 11.469], [7.599, 1.313, 9.393], [7.706, 6.671, 1.552], [1.636, 1.298, 9.608], [9.975, 6.445, 7.452], [1.215, 6.644, 5.369], [10.68, 7.547, 10.336], [1.718, 8.696, 2.676], [0.649, 4.127, 8.385], [4.304, 7.099, 8.352]]}}, "structure_relaxed_by_dft": {"cubic_cell_side_angstrom": 11.676, "positions_angstrom": {"La": [[7.609, 10.785, 0.501], [11.489, 4.877, 1.838], [6.222, 1.224, 6.171], [2.835, 3.004, 0.553], [0.149, 3.356, 5.09], [8.795, 4.602, 10.225], [6.709, 6.363, 6.104], [11.625, 10.238, 5.115], [2.078, 6.393, 11.098], [4.305, 11.659, 2.73], [7.812, 4.043, 3.513], [8.571, 10.141, 7.039]], "N": [[2.413, 10.91, 9.391], [1.425, 2.105, 7.78], [0.461, 8.953, 10.088], [9.449, 2.614, 4.588], [0.587, 3.162, 10.442], [10.777, 3.632, 7.298], [6.714, 3.448, 10.059], [2.667, 7.584, 4.245], [5.676, 6.855, 1.361], [2.539, 8.316, 0.703], [11.464, 8.459, 3.365], [1.768, 5.095, 6.661], [6.438, 0.787, 11.322], [10.924, 10.492, 7.53], [6.0, 7.973, 7.837], [2.357, 10.443, 3.545], [7.854, 11.302, 4.89], [11.202, 5.968, 9.028], [8.527, 1.441, 7.604]], "O": [[11.186, 0.787, 9.575], [6.059, 9.679, 10.758], [8.523, 8.461, 2.417], [10.487, 11.29, 3.149], [5.397, 8.306, 4.784], [9.992, 11.516, 0.273], [9.103, 5.56, 5.628], [11.306, 6.5, 0.219], [4.222, 2.48, 6.886], [7.678, 6.576, 10.998], [4.713, 5.255, 7.635], [4.759, 5.203, 4.801], [0.683, 10.174, 1.364], [4.516, 7.236, 10.345], [2.767, 1.501, 2.294], [6.763, 3.441, 5.578], [2.713, 8.181, 7.493], [0.158, 5.547, 4.118], [8.42, 8.341, 5.535], [7.685, 1.734, 2.301], [5.951, 9.998, 2.11], [0.355, 0.925, 5.277], [1.16, 0.625, 0.026], [2.034, 5.11, 1.247], [7.083, 6.378, 3.619], [8.28, 5.409, 8.078], [2.471, 2.929, 4.859], [3.666, 4.632, 10.413], [5.132, 3.422, 0.984], [8.169, 10.836, 9.426], [9.342, 8.877, 11.304], [9.335, 8.065, 8.622], [3.555, 1.788, 10.206], [1.935, 10.54, 6.422], [7.606, 4.573, 0.975], [11.424, 2.418, 1.705], [11.257, 7.558, 6.177], [3.726, 10.818, 0.348], [5.816, 0.981, 8.528], [4.47, 11.565, 5.225], [9.406, 5.7, 2.507], [8.996, 2.326, 10.975]], "Y": [[7.303, 8.276, 9.663], [4.681, 6.732, 3.396], [4.72, 11.511, 10.156], [4.754, 8.71, 0.519], [10.904, 1.199, 7.42], [7.118, 9.305, 3.942], [8.65, 3.536, 6.689], [3.563, 9.42, 5.404], [5.563, 5.339, 11.375], [10.358, 9.538, 1.7], [2.543, 1.042, 6.026], [0.872, 0.491, 2.363], [4.727, 3.22, 8.971], [9.797, 7.097, 4.174], [10.285, 10.535, 9.918]], "Zr": [[8.972, 0.885, 3.695], [1.349, 9.667, 8.194], [1.867, 10.141, 11.42], [3.566, 4.191, 5.996], [6.863, 2.584, 0.484], [10.945, 1.773, 11.47], [7.627, 1.299, 9.416], [7.714, 6.677, 1.559], [1.641, 1.305, 9.615], [9.985, 6.45, 7.454], [1.241, 6.656, 5.408], [10.678, 7.549, 10.342], [1.715, 8.689, 2.67], [0.642, 4.132, 8.4], [4.309, 7.122, 8.348]]}}, "run_times": ["melt and quench on the learned potential PET-MAD-S 1.6 (with VASP's single points, to correct its pressure), 6 runs (98 to 103 atoms): 6,789 to 10,087 s each on 4 vCPUs (AMD EPYC).", "r²SCAN+rVV10 relaxation in VASP, 6 runs (98 to 103 atoms): 425 to 2,012 s each on 16 vCPUs (AMD EPYC, Intel Xeon).", "r²SCAN response to a field in VASP, 4 runs (98 to 103 atoms): 2,268 to 4,625 s each on 16 vCPUs (AMD EPYC, Intel Xeon).", "r²SCAN+rVV10 force constants in VASP, 4 runs (98 to 103 atoms): 755 to 1,581 s each on 16 vCPUs (AMD EPYC).", "r²SCAN+rVV10 elastic constants in VASP, 6 runs (98 to 103 atoms): 744 to 1,985 s each on 16 vCPUs (AMD EPYC).", "HSE06 levels in VASP, 4 runs (98 to 103 atoms): 313 to 566 s each on 16 vCPUs (AMD EPYC, Intel Xeon).", "r²SCAN optical spectrum in VASP, 4 runs (98 to 103 atoms): 495 to 1,508 s each on 16 vCPUs (AMD EPYC, Intel Xeon)."]}